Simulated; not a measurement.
{"formula": "C16H16ClNO3S", "space_group": "P2_1", "property": "electric field gradients and quadrupole couplings", "method": {"name": "r²SCAN+rVV10", "program": "dft", "known_error": "In our tests on 74 crystals, 83 quadrupole couplings of various elements lay typically 10% from the measured ones, and within 25% four times in five, though small ones can be far off."}, "notes": ["The gradients are for atoms at rest. Vzz is the tensor's principal value of largest size. A coupling is the size of eQVzz/h, for the isotope's tabulated quadrupole moment Q (Stone, IAEA, INDC(NDS)-0833, 2021). A site's number counts its element's sites in the structure's order.", "Our tests had no ²H, and no ¹⁴N in a molecule. Where water or a CH₃, NH₃ or NH₄ group turns, a measured coupling is an average, and can be far smaller.", "The remaining notes are on the crystal's structure and ground state.", "In a crystal of molecules, the gap in r²SCAN+rVV10 was typically 35 to 45% narrower than by G₀W₀ in our tests."], "caution": "Some of these results are doubtful; see the notes after them.", "values": {"sites": {"C1": {"Vzz_1e21_V_per_m2": 1.88, "asymmetry": 0.63}, "C2": {"Vzz_1e21_V_per_m2": 2.95, "asymmetry": 0.19}, "C3": {"Vzz_1e21_V_per_m2": 2.18, "asymmetry": 0.57}, "C4": {"Vzz_1e21_V_per_m2": 2.64, "asymmetry": 0.33}, "C5": {"Vzz_1e21_V_per_m2": 3.84, "asymmetry": 0.4}, "C6": {"Vzz_1e21_V_per_m2": 3.02, "asymmetry": 0.22}, "C7": {"Vzz_1e21_V_per_m2": 2.34, "asymmetry": 0.4}, "C8": {"Vzz_1e21_V_per_m2": 1.83, "asymmetry": 0.91}, "C9": {"Vzz_1e21_V_per_m2": 1.58, "asymmetry": 0.78}, "C10": {"Vzz_1e21_V_per_m2": -3.41, "asymmetry": 0.77}, "C11": {"Vzz_1e21_V_per_m2": 3.11, "asymmetry": 0.03}, "C12": {"Vzz_1e21_V_per_m2": 2.54, "asymmetry": 0.18}, "C13": {"Vzz_1e21_V_per_m2": 3.49, "asymmetry": 0.95}, "C14": {"Vzz_1e21_V_per_m2": 1.26, "asymmetry": 0.88}, "C15": {"Vzz_1e21_V_per_m2": 3.39, "asymmetry": 0.82}, "C16": {"Vzz_1e21_V_per_m2": 5.08, "asymmetry": 0.09}, "H1": {"Vzz_1e21_V_per_m2": 2.53, "asymmetry": 0.05, "isotope": "2H", "quadrupole_coupling_size_MHz": 0.175, "highest_NQR_line_MHz": 0.133}, "H2": {"Vzz_1e21_V_per_m2": 2.88, "asymmetry": 0.06, "isotope": "2H", "quadrupole_coupling_size_MHz": 0.199, "highest_NQR_line_MHz": 0.152}, "H3": {"Vzz_1e21_V_per_m2": 2.9, "asymmetry": 0.05, "isotope": "2H", "quadrupole_coupling_size_MHz": 0.2, "highest_NQR_line_MHz": 0.153}, "H4": {"Vzz_1e21_V_per_m2": 2.61, "asymmetry": 0.04, "isotope": "2H", "quadrupole_coupling_size_MHz": 0.18, "highest_NQR_line_MHz": 0.137}, "H5": {"Vzz_1e21_V_per_m2": 2.68, "asymmetry": 0.06, "isotope": "2H", "quadrupole_coupling_size_MHz": 0.185, "highest_NQR_line_MHz": 0.141}, "H6": {"Vzz_1e21_V_per_m2": 2.79, "asymmetry": 0.08, "isotope": "2H", "quadrupole_coupling_size_MHz": 0.193, "highest_NQR_line_MHz": 0.148}, "H7": {"Vzz_1e21_V_per_m2": 2.86, "asymmetry": 0.05, "isotope": "2H", "quadrupole_coupling_size_MHz": 0.198, "highest_NQR_line_MHz": 0.151}, "H8": {"Vzz_1e21_V_per_m2": 2.73, "asymmetry": 0.03, "isotope": "2H", "quadrupole_coupling_size_MHz": 0.189, "highest_NQR_line_MHz": 0.143}, "H9": {"Vzz_1e21_V_per_m2": 2.45, "asymmetry": 0.04, "isotope": "2H", "quadrupole_coupling_size_MHz": 0.169, "highest_NQR_line_MHz": 0.128}, "H10": {"Vzz_1e21_V_per_m2": 2.74, "asymmetry": 0.08, "isotope": "2H", "quadrupole_coupling_size_MHz": 0.189, "highest_NQR_line_MHz": 0.146}, "H11": {"Vzz_1e21_V_per_m2": 2.53, "asymmetry": 0.03, "isotope": "2H", "quadrupole_coupling_size_MHz": 0.175, "highest_NQR_line_MHz": 0.133}, "H12": {"Vzz_1e21_V_per_m2": 2.8, "asymmetry": 0.06, "isotope": "2H", "quadrupole_coupling_size_MHz": 0.193, "highest_NQR_line_MHz": 0.148}, "H13": {"Vzz_1e21_V_per_m2": 2.75, "asymmetry": 0.02, "isotope": "2H", "quadrupole_coupling_size_MHz": 0.19, "highest_NQR_line_MHz": 0.143}, "H14": {"Vzz_1e21_V_per_m2": 2.76, "asymmetry": 0.1, "isotope": "2H", "quadrupole_coupling_size_MHz": 0.191, "highest_NQR_line_MHz": 0.148}, "H15": {"Vzz_1e21_V_per_m2": 2.74, "asymmetry": 0.09, "isotope": "2H", "quadrupole_coupling_size_MHz": 0.189, "highest_NQR_line_MHz": 0.146}, "H16": {"Vzz_1e21_V_per_m2": 2.74, "asymmetry": 0.03, "isotope": "2H", "quadrupole_coupling_size_MHz": 0.19, "highest_NQR_line_MHz": 0.144}, "O1": {"Vzz_1e21_V_per_m2": -14.2, "asymmetry": 0.03, "isotope": "17O", "quadrupole_coupling_size_MHz": 8.79, "highest_NQR_line_MHz": 2.64}, "O2": {"Vzz_1e21_V_per_m2": -14.2, "asymmetry": 0.01, "isotope": "17O", "quadrupole_coupling_size_MHz": 8.8, "highest_NQR_line_MHz": 2.64}, "O3": {"Vzz_1e21_V_per_m2": 15.0, "asymmetry": 0.28, "isotope": "17O", "quadrupole_coupling_size_MHz": 9.29, "highest_NQR_line_MHz": 2.74}, "N": {"Vzz_1e21_V_per_m2": -11.7, "asymmetry": 0.11, "isotope": "14N", "quadrupole_coupling_size_MHz": 5.76, "highest_NQR_line_MHz": 4.47}, "S": {"Vzz_1e21_V_per_m2": -18.6, "asymmetry": 0.83, "isotope": "33S", "quadrupole_coupling_size_MHz": 31.2, "highest_NQR_line_MHz": 17.3}, "Cl": {"Vzz_1e21_V_per_m2": 34.8, "asymmetry": 0.12, "Vzz_axis": "towards a neighbouring C", "isotope": "35Cl", "quadrupole_coupling_size_MHz": 68.8, "highest_NQR_line_MHz": 34.5}}}, "structure": {"cell": {"a": 6.48, "b": 14.997, "c": 8.015, "beta": 103.96}, "sites": [["C", "2a", 0.0696, 0, 0.23], ["C", "2a", 0.0732, 0.6316, 0.0187], ["C", "2a", 0.0811, 0.852, 0.6116], ["C", "2a", 0.0948, 0.0769, 0.968], ["C", "2a", 0.0927, 0.3068, 0.3292], ["C", "2a", 0.1023, 0.5548, 0.7625], ["C", "2a", 0.1178, 0.3288, 0.6818], ["C", "2a", 0.1535, 0.3214, 0.1837], ["C", "2a", 0.1587, 0.9371, 0.3777], ["C", "2a", 0.1636, 0.0114, 0.0918], ["C", "2a", 0.1746, 0.6198, 0.8858], ["C", "2a", 0.2184, 0.2406, 0.4506], ["C", "2a", 0.3016, 0.9938, 0.5175], ["C", "2a", 0.3015, 0.2848, 0.6261], ["C", "2a", 0.3372, 0.2693, 0.1655], ["C", "2a", 0.3447, 0.5249, 0.34], ["H", "2a", 0.0042, 0.2772, 0.7026], ["H", "2a", 0.0798, 0.3684, 0.0842], ["H", "2a", 0.1265, 0.6837, 0.1132], ["H", "2a", 0.1168, 0.184, 0.4644], ["H", "2a", 0.1561, 0.9021, 0.7052], ["H", "2a", 0.1729, 0.0843, 0.8636], ["H", "2a", 0.1784, 0.5447, 0.6574], ["H", "2a", 0.1792, 0.3625, 0.8043], ["H", "2a", 0.2032, 0.802, 0.6016], ["H", "2a", 0.1888, 0.506, 0.356], ["H", "2a", 0.2601, 0.887, 0.337], ["H", "2a", 0.3085, 0.662, 0.8798], ["H", "2a", 0.3761, 0.2357, 0.7223], ["H", "2a", 0.372, 0.5961, 0.3615], ["H", "2a", 0.3637, 0.5075, 0.2126], ["H", "2a", 0.4185, 0.3355, 0.616], ["O", "2a", 0.2379, 0.0495, 0.6025], ["O", "2a", 0.4251, 0.2713, 0.0478], ["O", "2a", 0.5056, 0.9749, 0.5314], ["N", "2a", 0.0084, 0.3947, 0.5561], ["S", "2a", 0.4227, 0.1993, 0.3519], ["Cl", "2a", 0.3716, 0.9426, 0.0681]], "relaxed_in": "r²SCAN+rVV10", "starting_structure": "a measured one from the Crystallography Open Database"}, "ground_state": {"method": "r²SCAN+rVV10", "program": "dft", "energy_above_hull_meV_per_atom": 238, "magnetic_order": "none"}, "notes_on_the_results": {"notes": ["Among the atoms of Cl, Vzz lies along 2 different directions.", "By Löwdin's projections, Cl's p orbital along the axis of Vzz holds 1.27 electrons, and the two across it 1.93 each on average. These counts move charge from anions to cations, so they compare only between sites with like neighbours, and to about 0.03 electron. In our tests such counts followed large changes of a gradient, but not always those of about 10%.", "Where the asymmetry is near 1, Vzz's sign and axis say little.", "The remaining notes are on the crystal's structure and ground state.", "Its volume ends 5% smaller than in the measured structure from which it began. The calculation leaves out thermal and zero-point expansion."]}, "run_times": {"this_property": ["r²SCAN+rVV10 single point with electric field gradients (76 atoms, 60 k-points): 72 s on 16 vCPUs (Intel Xeon).", "r²SCAN+rVV10 single point (76 atoms, 60 k-points): 1.9 min on 16 vCPUs (Intel Xeon).", "Together these used 50 vCPU-minutes."]}}